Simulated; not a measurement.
{"formula": "Lu4AsS3", "space_group": "I4/mmm", "property": "Bader charges", "method": {"name": "r²SCAN, with Bader's analysis of the density", "program": "our DFT code", "known_error": "In our tests on over 100 crystals, our DFT code's and VASP's mean charges of an element differed by 0.01 e in the median, and by about 0.3 e at most, in perchlorates, where our DFT code's match a calculation with all the electrons."}, "notes": ["A Bader charge is not an oxidation state: in a salt it's usually smaller, and in an alloy it also counts how the atoms share the space.", "Our own script averages the atoms' charges, and gives any maximum of the density on a bond between two like atoms of a non-metal or metalloid to those atoms.", "Electrons between the atoms, as in an electride, count as an atom's unless the density has a maximum there."], "values": {"mean_charges_e": {"Lu": 1.72, "As": -1.95, "S": -1.65}, "mean_basin_volumes_Å3": {"Lu": 14.3, "As": 28.7, "S": 25.2}}, "structure": {"cell": {"a": 5.449, "c": 10.886}, "sites": [["Lu", "4c", 0, 0.5, 0], ["Lu", "4e", 0, 0, 0.2513], ["As", "2a", 0, 0, 0], ["S", "2b", 0, 0, 0.5], ["S", "4d", 0, 0.5, 0.25]], "relaxed_in": "r²SCAN", "starting_structure": "a calculated one from the Open Quantum Materials Database"}, "ground_state": {"method": "r²SCAN", "program": "our DFT code", "energy_above_hull_meV_per_atom": 1, "magnetic_order": "none"}, "run_times": {"this_property": ["Our DFT code, r²SCAN single point with Bader charges (8 atoms, 600 k-points): 43 s on 4 vCPUs (Intel Xeon)."]}}